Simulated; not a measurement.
{"property": "core-level binding energies and their shifts (XPS)", "surface": "bare In₀.₅Ga₀.₅As(110)", "species": "Hacac (acetylacetone (enol)), adsorbed whole. 1 of its O is bonded to 1 Ga of the surface.", "structure_from": "r²SCAN+rVV10 in our DFT code relaxed it, after a search with a learned potential. It's the lowest structure found in which the adsorbate stays whole, and its reactions, which may lead lower, weren't searched for. In that functional it lies at -1.09 eV from the clean slab and the free adsorbate.", "series": ["Core levels after adsorption of Hacac on the bare (110) faces of zinc-blende semiconductors, changing the compound"], "slab": "The slab was cut from the bulk crystal, with 5 atomic layers and a bare, relaxed back. The lowest 2 are held. Here its cell has 30 As, 15 In, 15 Ga, 5 C, 2 O and 8 H in all, on 1.46 nm², which makes 0.69 of the added species per nm². The alloy is modelled as ordered, with alternate cube planes of In and Ga, so that the two alternate along the face's chains.", "definition": "A binding energy is the energy that takes one electron out of that atom's core shell, with the other electrons relaxed and the nuclei held, as in the main line of an X-ray photoelectron spectrum (XPS). It counts from the clean face's vacuum level, with the substrate's own lines held where they are on the clean face, as spectra are aligned in practice. A measured spectrum counts from the sample's Fermi level, and so lies several eV lower, so it's the distances between the lines here, the substrate's included, that compare with one. A shift is this line less the other, so that a positive one is a higher binding energy. Its initial-state part is the change in the depth of the shell's Kohn–Sham level without a hole, and its final-state part is the rest, which is negative where the hole is better screened. Satellites, multiplets and vibrations are left out.", "method": "Plane-wave PAW DFT in VASP 6.6.1, in r²SCAN, HSE06 and PBEsol, all on that one structure, with a cutoff of 450 eV, real-space projectors, Gaussian smearing of 0.05 eV, a shifted 2×2 mesh, and the Coulomb kernel cut off across the vacuum. The PAW files are As_GW, In_d, Ga_d, C, O and H. Each energy is the difference of two self-consistent total energies, with and without the hole (ΔSCF). The hole is spherical and has no spin, and the rest of the core is frozen. The runs have no spin. The electron leaves the slab. Our own classical correction turns the thin slab, with a hole in every cell, into a thick solid with one hole. It treats the hole as a charge in a layered dielectric (after Komsa and Pasquarello, Phys. Rev. Lett. 110, 095505, 2013), whose permittivity is the slab's own answer to a field in r²SCAN. With a hole the bands' fillings are held, with few or no empty bands, so VASP's warnings of too few bands and of their order are expected. The energy is minimised until a step gains under 3 meV, or for at most 16 steps (twice, if those still gain over 30), in PBEsol from the ground state's orbitals, and then in each other functional from the last one's. That aims at the state which grows out of the ground state, though where the hole pulls an empty level down, electrons can drift into it. HSE06 took one point of that mesh, plus r²SCAN's change from there to the whole mesh. Charges are Bader's, from critic2, and count the hole's own. They're only a rough guide to a shift, since a hole makes its atom's basin swell, and the border between two atoms of one element moves easily. So a species' gain of Bader electrons overstates what the hole draws from the slab, most of all where its atom is bonded to the surface. A bond here is a distance within about 0.4 Å of the sum of two covalent radii.", "scale": "The calculation gives only differences, so each functional is made to match one measured line of each element, which no shift depends on: O 1s at 539.9 eV in H2O gas (as given by Ozaki et al., 2016); C 1s at 290.84 eV in CH4 gas (as given by Wang and Chong, 2025); Ga 2p3/2 at 1116.4 eV from the Fermi level in gallium (as given by the X-Ray Data Booklet), with HSE06 made to match r²SCAN on GaMe3 gas instead; As 3d5/2 at 41.7 eV from the Fermi level in arsenic (as given by the X-Ray Data Booklet), with HSE06 made to match r²SCAN on AsH3 gas instead; In 3d5/2 at 443.9 eV from the Fermi level in indium (as given by the X-Ray Data Booklet), with HSE06 made to match r²SCAN on InMe3 gas instead. ", "known_errors": "Our lab check was on bare and ended faces of Si, Ge, diamond and SiC, small organic molecules on Si and Ge, and bare III–V faces. r²SCAN missed 31 measured shifts between two lines of one element in one sample by 0.12 eV on average, or 25% of their mean size (HSE06 by 0.12 eV and PBEsol by 0.14 eV), and by 0.6 at most, and had the right sign in 24 of the 25 of 0.2 eV or more. It missed 6 distances between lines of unlike elements by 0.17 eV on average, or 0.06% (HSE06 by 0.16 eV and PBEsol by 0.24 eV), and by 0.3 at most. In a change of those from one species or surface to another it missed by 0.23 eV, or 25% of the changes' mean size. That met our own marks. It had no case like this one, with such a species on this sort of substrate, so these values' errors may be larger. The scale of Ga, As and In is set in a metallic crystal, and carries over to other materials less well. On such scales r²SCAN's binding energies of gases were off from measurements by -0.1 to +0.1 eV for Sn, -1.2 to -0.3 eV for Ti, -1.1 to -0.3 eV for Cr, +0.3 to +0.4 eV for Fe and +0.2 to +0.9 eV for Co (at most 0.3%), and no other element was tested. A distance between such a line and another element's has that error too, and shifts between like compounds should be surer. On the molecules by which we chose the PAW files, r²SCAN's shifts differed on average from those of all-electron PySCF, whose whole core relaxes, by 0.03 eV for O (2%; 8 molecules; 0.05 eV in the final-state part alone), 0.05 eV for C (1%; 10 molecules; 0.03 eV in the final-state part alone), 0.04 eV for Ga (2%; 4 molecules; 0.29 eV in the final-state part alone), 0.07 eV for As (3%; 3 molecules; 0.03 eV in the final-state part alone) and 0.04 eV for In (2%; 3 molecules; 0.08 eV in the final-state part alone). In tests on a few insulators and semiconductors, a line moved by 0.03 eV on average and 0.16 at most with the holes twice as far apart, at the same coverage (21 holes, in PBEsol); by 0.03 eV on average and 0.10 at most with a thicker slab (9 holes, in PBEsol); by 0.01 eV on average and 0.08 at most with a finer k-mesh (15 holes, in PBEsol); by 0.03 eV on average and 0.13 at most with a cutoff of 600 eV and exact projectors (9 holes, in r²SCAN). Between our thin slabs of one compound, the distance of the substrate's own lines from each other varies by up to about 0.4 eV (0.7 in SrTiO₃). No shift of a surface species from a free molecule was checked against measurements, and such a one also has the error of the face's vacuum level. The lines are for this coverage, and include the field of the species in the other cells. In three PBEsol tests outside metals, a quarter of the coverage moved a line by 0.14 to 0.37 eV, or 14 to 27% of the species' change to the vacuum level. A line also depends on its structure: bonds 0.02 Å shorter moved one molecule's Hf 4f by 0.22 eV.", "substrate": {"about": "Its own lines are of a hole on one atom near the clean slab's middle, which is only 4 Å under its outermost atoms, moved by their initial-state shifts to the mean of that element's atoms there.", "binding_energy_eV": {"In 3d5/2": {"r²SCAN": 449.01, "HSE06": 448.97, "PBEsol": 448.91}, "Ga 2p3/2": {"r²SCAN": 1121.79, "HSE06": 1121.81, "PBEsol": 1121.62}, "As 3d5/2": {"r²SCAN": 45.48, "HSE06": 45.52, "PBEsol": 45.56}}, "electronic_permittivity_in_the_slab's_middle_in_r²SCAN": 12.3, "change_of_the_vacuum_level_from_the_clean_face's_in_r²SCAN_eV": -1.05}, "lines": [{"line": "O 1s", "atom": "O1", "which_is": "O in Hacac, bonded to C, and to Ga of the surface", "atoms_like_it_with_itself": 1, "bond_lengths_ang": {"C": [1.28], "surface Ga": [2.08]}, "hydrogen_bonds": ["accepted from O, 1.54 Å from the H"], "height_over_the_clean_face's_outermost_heavy_atom_ang": 1.0, "doubt": "Its energy was slow to settle, probably as electrons drifted into a level that the hole pulls down. So every functional's value may include some or all of that transfer, and a measured line may be split, or lie higher. ", "binding_energy_eV": {"r²SCAN": 537.39, "HSE06": 537.38, "PBEsol": 537.41}, "shifts": [{"from": "free Hacac's O bonded to C", "eV": {"r²SCAN": 0.18, "HSE06": 0.2, "PBEsol": 0.08}, "initial-state_part_in_r²SCAN_eV": 2.18, "final-state_part_in_r²SCAN_eV": -2.0}], "in_r²SCAN": {"bader_charge_without_and_with_the_hole_e": [-1.24, -0.77], "species'_gain_of_bader_electrons_with_the_hole": 0.28, "correction_for_the_hole's_images_already_included_eV": 2.31}}, {"line": "C 1s", "atom": "C2", "which_is": "C in Hacac, bonded to O and 2 C", "atoms_like_it_with_itself": 2, "bond_lengths_ang": {"O": [1.32], "C": [1.38, 1.48]}, "height_over_the_clean_face's_outermost_heavy_atom_ang": 2.5, "doubt": "Its energy was slow to settle, probably as electrons drifted into a level that the hole pulls down. So every functional's value may include some or all of that transfer, and a measured line may be split, or lie higher. ", "binding_energy_eV": {"r²SCAN": 291.79, "HSE06": 292.11, "PBEsol": 291.61}, "shifts": [{"from": "free Hacac's C bonded to O and 2 C (the mean of 2 such atoms, at 292.87 eV in r²SCAN)", "eV": {"r²SCAN": -1.08, "HSE06": -0.94, "PBEsol": -1.24}, "initial-state_part_in_r²SCAN_eV": 1.65, "final-state_part_in_r²SCAN_eV": -2.73}], "in_r²SCAN": {"bader_charge_without_and_with_the_hole_e": [0.59, -0.51], "species'_gain_of_bader_electrons_with_the_hole": 0.66, "correction_for_the_hole's_images_already_included_eV": 2.16}}, {"line": "O 1s", "atom": "O3", "which_is": "O in Hacac, bonded to H and C", "atoms_like_it_with_itself": 1, "bond_lengths_ang": {"H": [1.01], "C": [1.32]}, "hydrogen_bonds": ["donated to O, 1.54 Å from the H"], "height_over_the_clean_face's_outermost_heavy_atom_ang": 1.4, "doubt": "Its energy was slow to settle, probably as electrons drifted into a level that the hole pulls down. So every functional's value may include some or all of that transfer, and a measured line may be split, or lie higher. ", "binding_energy_eV": {"r²SCAN": 538.53, "HSE06": 538.56, "PBEsol": 538.43}, "shifts": [{"from": "free Hacac's O bonded to H and C", "eV": {"r²SCAN": -0.15, "HSE06": -0.1, "PBEsol": -0.29}, "initial-state_part_in_r²SCAN_eV": 1.75, "final-state_part_in_r²SCAN_eV": -1.9}], "in_r²SCAN": {"bader_charge_without_and_with_the_hole_e": [-1.23, -0.77], "species'_gain_of_bader_electrons_with_the_hole": 0.29, "correction_for_the_hole's_images_already_included_eV": 2.31}}, {"line": "C 1s", "atom": "C4", "which_is": "C in Hacac, bonded to 3 H and C", "atoms_like_it_with_itself": 2, "bond_lengths_ang": {"H": [1.09, 1.09, 1.1], "C": [1.48]}, "height_over_the_clean_face's_outermost_heavy_atom_ang": 2.5, "doubt": "Its energy was slow to settle, probably as electrons drifted into a level that the hole pulls down. So every functional's value may include some or all of that transfer, and a measured line may be split, or lie higher. ", "binding_energy_eV": {"r²SCAN": 290.36, "HSE06": 290.43, "PBEsol": 290.26}, "shifts": [{"from": "free Hacac's C bonded to 3 H and C (the one at 290.88 eV in r²SCAN, 1.50 Å from its heavy neighbour)", "eV": {"r²SCAN": -0.52, "HSE06": -0.51, "PBEsol": -0.62}, "initial-state_part_in_r²SCAN_eV": 1.12, "final-state_part_in_r²SCAN_eV": -1.64}], "in_r²SCAN": {"bader_charge_without_and_with_the_hole_e": [-0.08, -1.16], "species'_gain_of_bader_electrons_with_the_hole": 0.2, "range_of_the_like_atoms'_initial-state_shifts_from_this_one_eV": [0.0, 0.27], "correction_for_the_hole's_images_already_included_eV": 2.48}}, {"line": "C 1s", "atom": "C5", "which_is": "C in Hacac, bonded to H and 2 C", "atoms_like_it_with_itself": 1, "bond_lengths_ang": {"H": [1.08], "C": [1.38, 1.41]}, "height_over_the_clean_face's_outermost_heavy_atom_ang": 2.9, "doubt": "Its energy was slow to settle, probably as electrons drifted into a level that the hole pulls down. So every functional's value may include some or all of that transfer, and a measured line may be split, or lie higher. ", "binding_energy_eV": {"r²SCAN": 289.93, "HSE06": 290.02, "PBEsol": 289.93}, "shifts": [{"from": "free Hacac's C bonded to H and 2 C", "eV": {"r²SCAN": -0.21, "HSE06": -0.14, "PBEsol": -0.31}, "initial-state_part_in_r²SCAN_eV": 1.5, "final-state_part_in_r²SCAN_eV": -1.71}], "in_r²SCAN": {"bader_charge_without_and_with_the_hole_e": [0.09, -1.28], "species'_gain_of_bader_electrons_with_the_hole": 0.31, "correction_for_the_hole's_images_already_included_eV": 2.44}}, {"line": "Ga 2p3/2", "atom": "Ga6", "which_is": "surface Ga bonded to 3 As, and to O of the species", "atoms_like_it_with_itself": 1, "bond_lengths_ang": {"As": [2.45, 2.46, 2.47], "species O": [2.08]}, "height_over_the_clean_face's_outermost_heavy_atom_ang": -0.6, "binding_energy_eV": {"r²SCAN": 1121.96, "HSE06": 1122.0, "PBEsol": 1121.78}, "shifts": [{"from": "the substrate's own line", "eV": {"r²SCAN": 0.17, "HSE06": 0.18, "PBEsol": 0.16}, "initial-state_part_in_r²SCAN_eV": -0.14, "final-state_part_in_r²SCAN_eV": 0.31}], "in_r²SCAN": {"bader_charge_without_and_with_the_hole_e": [0.86, 0.82], "correction_for_the_hole's_images_already_included_eV": 2.03}}], "agreement_of_the_functionals": {"shifts_whose_sign_they_agree_on": 5, "shifts_whose_sign_they_disagree_on": 0, "other_shifts_within_0.1_eV_of_zero_in_one_or_more": 1, "their_mean_span": "0.15 eV, or 40% of the shifts' mean size"}, "clean_face's_top_atoms'_binding_energies_in_r²SCAN_eV": ["Ga bonded to 3 As, 0.8 Å deep: 1121.99"], "structure": {"about": "In Å, with z along the outward normal. The atoms with lines are numbered, and the rest of the species and the slab's nearest atoms follow.", "cell_ang": [[10.16, 0.0, 0.0], [-0.061, 14.347, 0.0], [0.0, 0.0, 24.0]], "atoms": ["O1 0.00 0.00 0.00", "C2 1.06 -2.03 1.52", "O3 1.72 -1.73 0.43", "C4 -1.77 0.51 1.51", "C5 -0.06 -1.32 1.91", "Ga6 0.18 1.32 -1.59", "C -0.57 -0.27 1.11", "C 1.62 -3.18 2.27", "H -2.59 0.22 0.85", "H -1.58 1.58 1.36", "H -2.06 0.31 2.54", "H -0.56 -1.58 2.82", "H 2.67 -3.00 2.50", "H 1.07 -3.37 3.19", "H 1.58 -4.07 1.63", "H 1.18 -0.99 0.00", "As -0.79 3.49 -0.96", "As -0.82 -0.13 -3.32", "As 2.61 1.46 -1.21", "As 6.03 -1.34 -1.02", "In 3.56 -0.91 -1.71", "As 9.32 -3.41 -1.20", "As 2.63 -6.10 -1.00"]}, "run_times": ["the ground state of a slab in VASP, in PBEsol and then r²SCAN, with its answer to a field (75 atoms): 1,500 s on 16 vCPUs (Intel Xeon).", "the ground state of a slab in VASP, in PBEsol and then r²SCAN and then HSE06 (75 atoms): 1,536 s on 16 vCPUs (Intel Xeon).", "a core hole of a slab in VASP, in PBEsol and then r²SCAN, 6 runs (75 atoms): 545 to 916 s each on 16 vCPUs (AMD EPYC, Intel Xeon).", "a core hole of a slab in VASP, in PBEsol and then r²SCAN and then HSE06, 6 runs (75 atoms): 947 to 1,840 s each on 16 vCPUs (AMD EPYC, Intel Xeon)."]}